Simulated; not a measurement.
{"formula": "CdV2O6", "space_group": "C2/m", "property": "Seebeck coefficient against doping and temperature", "of": {"carriers": "electrons"}, "method": {"name": "Boltzmann equation at a constant relaxation time, on HSE06's bands with spin–orbit coupling, as our own script fitted them to its levels and r²SCAN's", "program": "The DFT code and BoltzTraP2 26.3.1", "known_error": "In our only tests with gaps over 1 eV in r²SCAN, on three oxides and TiCoSb, whose gaps reach 2.2 eV, it fell short of all 14 measured coefficients, typically by a third."}, "notes": ["BoltzTraP2 interpolated the bands from 334 k-points that symmetry leaves distinct, and misses further points near the edges by about 1 meV.", "Each mass is that of one parabolic band with as many electrons and the same conductivity or Seebeck coefficient.", "The values without an axis are for grains of all orientations side by side. In so low a symmetry the axes are the conductivity's principal ones, which are found anew at each doping and temperature.", "While one sign of carrier conducts, the coefficient depends on how the relaxation time changes with energy, and not on its length. The second set of values has scattering in proportion to the density of states, which in doped crystals missed measurements by more, nearly always falling short, and sometimes had the wrong sign.", "Doping only moves the Fermi level in the static crystal's bands, which is crude at 10²¹ per cm³. Phonon drag and polarons are left out, and whether the crystal can be so doped or so heated isn't calculated.", "The remaining notes are on the crystal's structure and ground state.", "In our tests on thirteen oxides of pentavalent V, the gap in r²SCAN was from 13% narrower than the measured one to 30% wider, and more often wider."], "caution": "Some of these results are doubtful; see the notes after them.", "values": {"net_doping_per_cm3": [1e+18, 1e+19, 1e+20, 1e+21], "seebeck_coefficient_microvolt_per_K": {"300 K": [-726, -527, -330, -137], "600 K": [-791, -592, -394, -198], "900 K": [-830, -632, -434, -237]}, "seebeck_coefficient_with_scattering_by_density_of_states_microvolt_per_K": {"300 K": [-701, -503, -307, -122], "600 K": [-763, -565, -367, -169], "900 K": [-802, -604, -405, -209]}, "seebeck_coefficient_by_axis_microvolt_per_K": {"best conducting": {"300 K": [-713, -515, -316, -118], "600 K": [-819, -621, -423, -226], "900 K": [-856, -657, -459, -261]}, "second": {"300 K": [-747, -549, -351, -159], "600 K": [-757, -559, -360, -158], "900 K": [-786, -588, -389, -190]}, "third": {"300 K": [-683, -485, -290, -122], "600 K": [-801, -603, -406, -224], "900 K": [-863, -665, -467, -273]}}, "conductivity_over_relaxation_time_1e18_per_ohm_m_s": {"300 K": [0.007, 0.07, 0.7, 6.7], "600 K": [0.0062, 0.062, 0.61, 5.9], "900 K": [0.0053, 0.053, 0.53, 5.1]}, "conductivity_over_relaxation_time_by_axis_1e18_per_ohm_m_s": {"best conducting": {"300 K": [0.011, 0.11, 1.1, 10], "600 K": [0.0094, 0.094, 0.94, 9.6], "900 K": [0.0093, 0.093, 0.93, 9.3]}, "second": {"300 K": [0.0087, 0.087, 0.87, 9.3], "600 K": [0.0082, 0.082, 0.81, 7.2], "900 K": [0.0059, 0.059, 0.58, 5.2]}, "third": {"300 K": [0.0011, 0.011, 0.11, 0.81], "600 K": [0.00087, 0.0087, 0.086, 0.81], "900 K": [0.00084, 0.0084, 0.084, 0.82]}}, "fermi_level_above_the_conduction_band_bottom_eV": {"300 K": [-0.16, -0.1, -0.04, 0.04], "600 K": [-0.37, -0.25, -0.13, 0.01], "900 K": [-0.59, -0.42, -0.24, -0.04]}, "conductivity_mass_in_electron_masses": {"300 K": [4.0, 4.0, 4.0, 4.2], "600 K": [4.6, 4.6, 4.6, 4.8], "900 K": [5.3, 5.3, 5.3, 5.5]}, "seebeck_mass_in_electron_masses": {"300 K": [6.0, 6.0, 6.0, 5.4], "600 K": [5.0, 5.0, 5.0, 4.7], "900 K": [4.5, 4.5, 4.5, 4.4]}, "highest_power_factor_over_relaxation_time_1e10_W_per_m_K2_s": {"300 K": 13, "600 K": 23, "900 K": 29}, "doping_at_that_power_factor_per_cm3": {"300 K": 7e+20, "600 K": 1e+21, "900 K": 1e+21}, "seebeck_coefficient_at_that_power_factor_microvolt_per_K": {"300 K": -168, "600 K": -198, "900 K": -237}, "gap_of_these_bands_eV": 4.14}, "structure": {"cell": {"a": 9.895, "b": 3.593, "c": 7.074, "beta": 102.87}, "sites": [["Cd", "2a", 0, 0, 0], ["V", "4i", 0.2346, 0, 0.674], ["O", "4i", 0.0844, 0, 0.7325], ["O", "4i", 0.2477, 0, 0.3963], ["O", "4i", 0.3605, 0, 0.8777]], "relaxed_in": "r²SCAN", "starting_structure": "a calculated one from the Materials Project"}, "ground_state": {"method": "r²SCAN", "program": "dft", "energy_above_hull_meV_per_atom": 0, "magnetic_order": "none"}, "notes_on_the_results": {"notes": ["The bands are r²SCAN's, corrected by a fit to HSE06's own levels at 58 k-points. Near the edges the fit misses a point that is left out of it by about 4 meV, on average.", "The bands have a gap of 4.14 eV, against a gap of 2.92 eV in r²SCAN with spin–orbit coupling.", "Within 0.3 eV of their bottom, the conduction bands have minima at the zone-boundary point k = (0.5, 0.5, 0) (2 valleys), at a point near k = (0.01, 0.56, 0) (2 valleys, 0.19 eV higher) and at Γ (one valley, 0.21 eV higher). Here k is in the reciprocal axes of the conventional cell. Valleys with a barrier of under 15 meV between them count as one.", "The highest power factor is sought among the dopings of 10¹⁷ to 10²¹ per cm³ that give the coefficient the carriers' own sign, and leave the Fermi level within 0.5 eV of the gap. At 600 and 900 K it is still rising at one of those limits."]}, "run_times": {"this_property": ["r²SCAN+SOC single point with band energies, 5 runs (9 atoms, 100 k-points): from 5 s (bands at 20 k-points) to 27 s (bands at 125 k-points) on 16 vCPUs, summing to 74 s.", "Gaussian-process model of a hybrid's correction to the bands, 3 runs: 2 s each on 4 vCPUs (Intel Xeon), summing to 6 s.", "HSE06+SOC single point with band energies, 2 runs (9 atoms, 36 k-points, light settings): 26 s (bands at 20 k-points) and 39 s (bands at 25 k-points) on 16 vCPUs (AMD EPYC).", "BoltzTraP2, band interpolation and Boltzmann transport (9 atoms, 10 bands, 334 irreducible k-points): 5 s on 4 vCPUs (Intel Xeon).", "BoltzTraP2, band interpolation and search for valleys (9 atoms, 10 bands, 334 irreducible k-points): 2 s on 4 vCPUs (Intel Xeon).", "Together these used 38 vCPU-minutes."]}}